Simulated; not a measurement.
{"material": "TaB₂ on Ga₂AsSb(110)", "family": "semiconductors under one contact", "design": {"semiconductor": "Ga2AsSb", "face": "(110)", "contact": "TaB2"}, "name": "TaB₂ on Ga₂AsSb(110)", "semiconductor": "Ga2AsSb", "semiconductor_face": "(110)", "contact": "TaB2", "contact_structure": "AlB₂ type", "contact_space_group": "P6/mmm", "spin": "none, so any magnetic order is left out", "terminating_element": null, "segregated_element": null, "method": "Periodic cells of alternating semiconductor and contact, each with two interfaces and its own orientation of the contact, which takes the strain. The learned potential PET-MAD chose each cell's endings and arrangement. Our DFT code then relaxed all but the semiconductor's middle in r²SCAN (PAW, 480 eV). A barrier joins r²SCAN's Fermi level to the bulk's HSE06 band edges through the electrostatic potential in that middle, with spin–orbit coupling in the valence edge. It and the interface energy are means of the cell's two interfaces. The interface energy is against the bulk semiconductor and the strained contact, whose strain energy is the learned potential's, at the chemical potentials given, which are in the middle of any range that is left free, and against the pure element for any added atoms. That with no reservoir has each cell at the potentials that favour it least, of those that the two crystals allow with the difference between the two mixed elements held as given. A relaxation has settled once its forces are under 0.12 eV/Å and the next step promises under 0.03 eV, or once they are under 0.35 eV/Å and two steps have gained under 0.03 eV.", "check_against_measurements": {"summary": "The calculated electron barriers were compared with 84 published values, for cleanly laid metals and a few silicides on 16 semiconductors, and their difference between two semiconductors under one contact was 0.42 eV off (root mean square), or 0.38 eV without two partly finished cases. Diamond, SiC, GaN and ZnO were then set aside, as their barriers had been 0.6 to 1.2 eV off in separate checks of changing the contact, and on the other eleven it was 0.30 eV off, against 0.58 eV for predicting none, with barriers that were 0.16 eV too low on average, and nearly 0.4 eV on ZnS, ZnTe and CdTe. The difference between two contacts on one III–V crystal was worse than predicting none, and so was that between two nitrides or other such compounds on Si or Ge. On Ge, counting a later comparison, six of the seven contacts that were calculated under 0.35 eV measure 0.49 to 0.60. The ordered alloys, InAs, GaSb, AlSb, AlP, BP, BAs, BeTe, CdSe, the polar faces of CdS, compound contacts on any of these but Si and Ge, hole barriers, interface energies and the effect of changing the face are unchecked.", "properties": {"electron barrier": {"bar": "missed, with an error in a change of 0.42 eV, against a bar of 0.40 and 1.50 for predicting no change, once two partly finished cases are counted", "least_change_taken_as_resolved": "0.45 eV"}}, "failed": {"a barrier's change between two contacts on one III–V crystal": "an error in a change of 0.22 eV, against a bar of 0.40 and 0.17 for predicting no change", "a barrier's change between two nitrides or other such compounds on Si or Ge": "an error in a change of 0.36 eV, against a bar of 0.40 and 0.26 for predicting no change"}}, "notes": ["arsenic's chemical potential is against its layers as r²SCAN relaxed them, which lie much further apart than in grey arsenic", "every interface is clean and at 0 K; the search lets the outer 3 to 4 Å of each crystal mix, which for a reactive metal can take up most or all of the contact, as that may be only 11 Å thick", "the search is short and can miss the lowest arrangement, and the barriers have no image lowering or band bending", "the k-mesh is shifted to leave out the zone's centre, so states at a band's very edge aren't sampled; a negative barrier means that the Fermi level lies in the band, and its size is rough", "VASP supplied the band edges' small steps from the k-mesh to the true extrema, and the spin–orbit shift", "the two mixed elements' chemical potentials differ as the energies of formation of GaAs and GaSb do, or as nearly as the contact allows", "Ga₂AsSb is an ordered crystal, which stands for the alloy with equal parts", "a parent compound's calculated gap is 0.2 to 0.4 eV too narrow, so this crystal's is probably narrower than the real alloy's"], "caution": "Some of these results are doubtful; see the notes after them.", "electron_barrier_eV": 0.03, "hole_barrier_eV": 0.38, "hse06_band_gap_eV": 0.41, "interface_energy_J_per_m2": 1.37, "interface_energy_with_no_reservoir_J_per_m2": 2.15, "values_are": "means over the cells", "cells_without_a_result": 0, "barrier_standard_error_eV": 0.1, "barrier_standard_error_is": "from the 0.14 eV by which such a contact's cells usually scatter", "chemical_potentials_against_the_elements_eV": {"Ga": -0.2, "As": -0.63, "Sb": -0.2, "Ta": -1.02, "B": -0.51}, "cells": [{"contact_face": "(10-10)", "contact_strains_percent": [1.0, -4.5], "area_angstrom2": 98.6, "formula": "As25B100Ga54Sb29Ta60", "electron_barrier_eV": 0.04, "hole_barrier_eV": 0.37, "interface_energy_J_per_m2": 1.35, "k_mesh": [4, 2, 1], "largest_force_eV_per_angstrom": 0.109, "relaxation_settled": true, "thickest_mixed_layer_angstrom": 0.0, "contact_atoms": 160, "contact_atoms_over_3.6_angstrom_from_the_semiconductors": 120, "structure_from_the_learned_potential": {"lattice_angstrom": [[0.0, 5.905, 0.0], [-16.703, 0.0, 0.0], [-8.08, -1.427, 42.937]], "species": ["Ta", "Ta", "Ta", "Ta", "Ta", "Ta", "Ta", "Ta", "Ta", "Ta", "B", "B", "B", "B", "B", "B", "B", "B", "B", "B", "B", "B", "B", "B", "B", "B", "B", "B", "B", "B", "Ta", "Ta", "Ta", "Ta", "Ta", "Ta", "Ta", "Ta", "Ta", "Ta", "Ga", "Ga", "Ga", "Ga", "Ga", "Sb", "Sb", "Sb", "Sb", "Sb", "As", "As", "As", "As", "Ga", "Ga", "Ga", "Ga", "Ga", "Ga", "Ga", "Ga", "Sb", "Sb", "Sb", "Sb", "As", "Ga", "As", "Ga", "As", "Ga", "As", "Ga", "Ga", "Sb", "Ga", "Sb", "Ga", "Sb", "Ga", "Sb", "As", "Ga", "As", "Ga", "As", "Ga", "As", "Ga", "Ga", "Sb", "Ga", "Sb", "Ga", "Sb", "Ga", "Sb", "As", "Ga", "As", "Ga", "As", "Ga", "As", "Ga", "Ga", "Sb", "Ga", "Sb", "Ga", "Sb", "Ga", "Sb", "As", "As", "As", "As", "Ga", "Ga", "Ga", "Ga", "Ga", "Ga", "Ga", "Ga", "Sb", "Sb", "Sb", "Sb", "Ga", "Ga", "Ga", "Ga", "As", "As", "As", "As", "Sb", "Sb", "Sb", "Sb", "Ga", "Ga", "Ga", "As", "Ga", "Ga", "Ta", "Ta", "Ta", "Ta", "Ta", "Ta", "Ta", "Ta", "Ta", "Ta", "B", "B", "B", "B", "B", "B", "B", "B", "B", "B", "B", "B", "B", "B", "B", "B", "B", "B", "B", "B", "Ta", "Ta", "Ta", "Ta", "Ta", "Ta", "Ta", "Ta", "Ta", "Ta", "B", "B", "B", "B", "B", "B", "B", "B", "B", "B", "B", "B", "B", "B", "B", "B", "B", "B", "B", "B", "Ta", "Ta", "Ta", "Ta", "Ta", "Ta", "Ta", "Ta", "Ta", "Ta", "B", "B", "B", "B", "B", "B", "B", "B", "B", "B", "B", "B", "B", "B", "B", "B", "B", "B", "B", "B", "Ta", "Ta", "Ta", "Ta", "Ta", "Ta", "Ta", "Ta", "Ta", "Ta", "B", "B", "B", "B", "B", "B", "B", "B", "B", "B", "B", "B", "B", "B", "B", "B", "B", "B", "B", "B"], "cartesian_positions_angstrom": [[-12.928, 1.896, -16.393], [-16.282, 1.896, -16.392], [-2.92, 1.894, -16.378], [-9.588, 1.894, -16.378], [-6.255, 1.892, -16.371], [-12.931, 4.846, -16.374], [-16.279, 4.846, -16.373], [-6.255, 4.845, -16.365], [-2.921, 4.846, -16.367], [-9.588, 4.846, -16.368], [-14.605, 0.416, -15.461], [-14.605, 3.374, -15.459], [-11.258, 0.415, -15.453], [-1.25, 0.415, -15.453], [-11.255, 3.372, -15.452], [-1.254, 3.372, -15.451], [-4.588, 3.369, -15.436], [-4.586, 0.414, -15.436], [-7.923, 3.369, -15.436], [-7.925, 0.414, -15.435], [-14.604, 1.895, -14.599], [-11.26, 1.893, -14.583], [-1.246, 1.893, -14.581], [-4.582, 1.89, -14.565], [-7.928, 1.89, -14.565], [-11.261, 4.846, -14.538], [-1.247, 4.846, -14.538], [-4.585, 4.844, -14.533], [-7.925, 4.844, -14.532], [-14.605, 4.847, -14.537], [-16.274, 0.438, -13.747], [-12.936, 0.438, -13.747], [-16.284, 3.354, -13.738], [-12.928, 3.353, -13.738], [-6.256, 3.369, -13.71], [-6.256, 0.408, -13.705], [-2.903, 0.418, -13.709], [-9.608, 0.417, -13.708], [-2.918, 3.368, -13.708], [-9.593, 3.368, -13.706], [-14.607, 4.846, -12.145], [-1.145, 4.867, -11.99], [-11.366, 4.867, -11.986], [-7.971, 4.848, -11.904], [-4.532, 4.849, -11.906], [-14.607, 1.906, -11.757], [-7.863, 1.872, -11.691], [-4.648, 1.874, -11.692], [-11.169, 1.919, -11.711], [-1.344, 1.919, -11.71], [-0.076, 4.61, -9.445], [-12.443, 4.606, -9.442], [-8.316, 4.426, -9.374], [-4.204, 4.428, -9.375], [-14.613, 3.301, -9.37], [-6.259, 3.007, -9.352], [-2.046, 3.144, -9.271], [-10.474, 3.139, -9.271], [-8.346, 5.794, -7.296], [-4.18, 5.795, -7.295], [0.011, 5.836, -7.289], [-12.537, 5.836, -7.29], [-14.614, 1.54, -7.374], [-2.098, 1.456, -7.3], [-10.428, 1.454, -7.298], [-6.263, 1.434, -7.292], [-12.527, 4.429, -5.22], [-14.615, 3.055, -5.22], [-8.351, 4.429, -5.22], [-10.439, 3.055, -5.22], [-4.176, 4.429, -5.22], [-6.264, 3.055, -5.22], [-16.703, 4.429, -5.22], [-2.088, 3.055, -5.22], [-12.527, 5.803, -3.132], [-14.615, 1.476, -3.132], [-8.351, 5.803, -3.132], [-10.439, 1.476, -3.132], [-4.176, 5.803, -3.132], [-6.264, 1.476, -3.132], [-16.703, 5.803, -3.132], [-2.088, 1.476, -3.132], [-12.527, 4.429, -1.044], [-14.615, 3.055, -1.044], [-8.351, 4.429, -1.044], [-10.439, 3.055, -1.044], [-4.176, 4.429, -1.044], [-6.264, 3.055, -1.044], [-16.703, 4.429, -1.044], [-2.088, 3.055, -1.044], [-12.527, 5.803, 1.044], [-14.615, 1.476, 1.044], [-8.351, 5.803, 1.044], [-10.439, 1.476, 1.044], [-4.176, 5.803, 1.044], [-6.264, 1.476, 1.044], [-16.703, 5.803, 1.044], [-2.088, 1.476, 1.044], [-12.527, 4.429, 3.132], [-14.615, 3.055, 3.132], [-8.351, 4.429, 3.132], [-10.439, 3.055, 3.132], [-4.176, 4.429, 3.132], [-6.264, 3.055, 3.132], [-16.703, 4.429, 3.132], [-2.088, 3.055, 3.132], [-12.527, 5.803, 5.22], [-14.615, 1.476, 5.22], [-8.351, 5.803, 5.22], [-10.439, 1.476, 5.22], [-4.176, 5.803, 5.22], [-6.264, 1.476, 5.22], [-16.703, 5.803, 5.22], [-2.088, 1.476, 5.22], [-4.185, 4.428, 7.28], [-0.0, 4.414, 7.299], [-8.353, 4.425, 7.311], [-12.528, 4.418, 7.317], [-2.093, 3.059, 7.298], [-6.271, 3.05, 7.311], [-14.608, 3.042, 7.314], [-10.445, 3.045, 7.316], [-4.185, 5.816, 9.336], [-0.016, 5.811, 9.357], [-8.342, 5.826, 9.379], [-12.535, 5.736, 9.44], [-2.094, 1.483, 9.391], [-14.611, 1.413, 9.392], [-10.461, 1.422, 9.397], [-6.263, 1.516, 9.44], [-2.158, 3.219, 11.342], [-10.358, 3.072, 11.392], [-14.725, 3.041, 11.403], [-6.206, 3.285, 11.402], [0.002, 4.517, 11.488], [-4.14, 4.674, 11.504], [-12.553, 4.311, 11.51], [-8.393, 4.561, 11.531], [-15.874, 1.926, 13.795], [-2.575, 1.958, 13.807], [-9.445, 1.934, 13.81], [-6.009, 1.947, 13.824], [-12.637, 4.914, 13.988], [-16.041, 4.892, 14.012], [-9.244, 4.897, 14.044], [-12.666, 1.951, 14.1], [-2.667, 4.906, 14.208], [-5.993, 4.901, 14.244], [-0.954, 3.406, 15.804], [-14.325, 0.46, 15.806], [-0.968, 0.479, 15.811], [-10.992, 0.464, 15.813], [-14.324, 3.418, 15.813], [-10.994, 3.417, 15.817], [-7.665, 3.4, 15.823], [-4.313, 3.404, 15.828], [-7.657, 0.485, 15.833], [-4.315, 0.49, 15.838], [-2.635, 4.897, 16.613], [-5.987, 4.896, 16.631], [-15.999, 4.895, 16.63], [-9.326, 4.895, 16.64], [-12.661, 4.892, 16.64], [-12.66, 1.94, 16.679], [-15.996, 1.94, 16.67], [-9.327, 1.94, 16.685], [-2.636, 1.944, 16.683], [-5.988, 1.944, 16.694], [-12.662, 0.463, 17.538], [-12.662, 3.417, 17.54], [-15.997, 0.462, 17.538], [-2.632, 3.424, 17.543], [-15.995, 3.42, 17.539], [-2.633, 0.462, 17.544], [-9.329, 0.462, 17.551], [-9.33, 3.421, 17.551], [-5.987, 3.423, 17.554], [-5.986, 0.464, 17.555], [-0.964, 4.894, 18.457], [-4.307, 4.894, 18.462], [-7.656, 4.894, 18.467], [-14.331, 4.893, 18.462], [-10.995, 4.893, 18.467], [-14.327, 1.94, 18.469], [-10.999, 1.94, 18.475], [-0.963, 1.943, 18.474], [-4.306, 1.944, 18.482], [-7.658, 1.943, 18.485], [-12.665, 0.464, 19.374], [-9.327, 0.464, 19.378], [-5.982, 0.464, 19.375], [-2.636, 0.464, 19.37], [-16.001, 0.464, 19.371], [-12.665, 3.419, 19.375], [-9.327, 3.42, 19.378], [-5.982, 3.421, 19.376], [-2.636, 3.422, 19.371], [-16.001, 3.42, 19.371], [-12.665, 4.894, 20.274], [-9.325, 4.894, 20.278], [-5.981, 4.894, 20.276], [-2.638, 4.894, 20.272], [-16.003, 4.894, 20.271], [-12.666, 1.941, 20.276], [-9.328, 1.941, 20.279], [-5.982, 1.942, 20.277], [-2.636, 1.942, 20.273], [-16.0, 1.941, 20.272], [-10.997, 3.419, 21.17], [-7.654, 3.418, 21.171], [-4.307, 3.418, 21.169], [-0.966, 3.418, 21.167], [-14.334, 3.419, 21.168], [-10.997, 0.465, 21.171], [-7.654, 0.466, 21.171], [-4.307, 0.466, 21.168], [-0.966, 0.466, 21.167], [-14.334, 0.465, 21.168], [-12.667, 4.895, 22.07], [-9.327, 4.895, 22.07], [-5.981, 4.895, 22.068], [-2.638, 4.895, 22.067], [-16.003, 4.895, 22.068], [-12.667, 1.942, 22.07], [-9.327, 1.942, 22.07], [-5.981, 1.942, 22.068], [-2.637, 1.942, 22.066], [-16.002, 1.942, 22.068], [-12.667, 3.418, 22.967], [-9.327, 3.418, 22.966], [-5.982, 3.418, 22.964], [-2.637, 3.418, 22.964], [-16.002, 3.418, 22.966], [-12.667, 0.465, 22.968], [-9.327, 0.465, 22.966], [-5.981, 0.465, 22.964], [-2.637, 0.465, 22.964], [-16.002, 0.465, 22.966], [-10.999, 1.942, 23.862], [-7.655, 1.942, 23.858], [-4.308, 1.942, 23.856], [-0.966, 1.942, 23.86], [-14.334, 1.942, 23.864], [-10.999, 4.895, 23.863], [-7.654, 4.896, 23.859], [-4.308, 4.896, 23.858], [-0.966, 4.895, 23.861], [-14.335, 4.895, 23.864], [-12.667, 3.418, 24.764], [-9.327, 3.419, 24.759], [-5.982, 3.419, 24.755], [-2.638, 3.419, 24.758], [-16.003, 3.418, 24.764], [-12.668, 0.466, 24.764], [-9.329, 0.466, 24.758], [-5.982, 0.467, 24.755], [-2.636, 0.466, 24.757], [-16.002, 0.466, 24.763], [-12.668, 1.942, 25.664], [-9.33, 1.944, 25.657], [-5.982, 1.944, 25.654], [-2.635, 1.944, 25.656], [-16.002, 1.942, 25.664], [-12.668, 4.893, 25.664], [-9.329, 4.893, 25.658], [-5.982, 4.893, 25.655], [-2.636, 4.893, 25.656], [-16.002, 4.893, 25.664]]}, "structure_relaxed_in_r2scan": {"lattice_angstrom": [[0.0, 5.905, 0.0], [-16.703, 0.0, 0.0], [-8.235, -1.417, 42.859]], "species": ["Ta", "Ta", "Ta", "Ta", "Ta", "Ta", "Ta", "Ta", "Ta", "Ta", "B", "B", "B", "B", "B", "B", "B", "B", "B", "B", "B", "B", "B", "B", "B", "B", "B", "B", "B", "B", "Ta", "Ta", "Ta", "Ta", "Ta", "Ta", "Ta", "Ta", "Ta", "Ta", "Ga", "Ga", "Ga", "Ga", "Ga", "Sb", "Sb", "Sb", "Sb", "Sb", "As", "As", "As", "As", "Ga", "Ga", "Ga", "Ga", "Ga", "Ga", "Ga", "Ga", "Sb", "Sb", "Sb", "Sb", "As", "Ga", "As", "Ga", "As", "Ga", "As", "Ga", "Ga", "Sb", "Ga", "Sb", "Ga", "Sb", "Ga", "Sb", "As", "Ga", "As", "Ga", "As", "Ga", "As", "Ga", "Ga", "Sb", "Ga", "Sb", "Ga", "Sb", "Ga", "Sb", "As", "Ga", "As", "Ga", "As", "Ga", "As", "Ga", "Ga", "Sb", "Ga", "Sb", "Ga", "Sb", "Ga", "Sb", "As", "As", "As", "As", "Ga", "Ga", "Ga", "Ga", "Ga", "Ga", "Ga", "Ga", "Sb", "Sb", "Sb", "Sb", "Ga", "Ga", "Ga", "Ga", "As", "As", "As", "As", "Sb", "Sb", "Sb", "Sb", "Ga", "Ga", "Ga", "As", "Ga", "Ga", "Ta", "Ta", "Ta", "Ta", "Ta", "Ta", "Ta", "Ta", "Ta", "Ta", "B", "B", "B", "B", "B", "B", "B", "B", "B", "B", "B", "B", "B", "B", "B", "B", "B", "B", "B", "B", "Ta", "Ta", "Ta", "Ta", "Ta", "Ta", "Ta", "Ta", "Ta", "Ta", "B", "B", "B", "B", "B", "B", "B", "B", "B", "B", "B", "B", "B", "B", "B", "B", "B", "B", "B", "B", "Ta", "Ta", "Ta", "Ta", "Ta", "Ta", "Ta", "Ta", "Ta", "Ta", "B", "B", "B", "B", "B", "B", "B", "B", "B", "B", "B", "B", "B", "B", "B", "B", "B", "B", "B", "B", "Ta", "Ta", "Ta", "Ta", "Ta", "Ta", "Ta", "Ta", "Ta", "Ta", "B", "B", "B", "B", "B", "B", "B", "B", "B", "B", "B", "B", "B", "B", "B", "B", "B", "B", "B", "B"], "cartesian_positions_angstrom": [[-12.94, 1.665, -16.392], [-16.293, 1.665, -16.394], [-2.928, 1.67, -16.353], [-9.598, 1.671, -16.348], [-6.264, 1.678, -16.332], [-12.949, 4.611, -16.389], [-16.285, 4.611, -16.393], [-6.264, 4.631, -16.31], [-2.925, 4.622, -16.349], [-9.603, 4.622, -16.344], [-14.617, 0.176, -15.458], [-14.617, 3.14, -15.449], [-11.285, 0.186, -15.428], [-1.244, 0.186, -15.432], [-11.28, 3.142, -15.423], [-1.249, 3.142, -15.427], [-4.592, 3.154, -15.375], [-4.587, 0.202, -15.376], [-7.934, 3.154, -15.373], [-7.94, 0.202, -15.372], [-14.616, 1.658, -14.602], [-11.295, 1.663, -14.552], [-1.234, 1.664, -14.556], [-4.572, 1.678, -14.502], [-7.952, 1.679, -14.499], [-11.288, 4.615, -14.544], [-1.242, 4.615, -14.549], [-4.578, 4.637, -14.499], [-7.946, 4.636, -14.496], [-14.617, 4.606, -14.557], [-16.268, 0.187, -13.762], [-12.967, 0.187, -13.761], [-16.282, 3.121, -13.709], [-12.954, 3.121, -13.706], [-6.261, 3.175, -13.642], [-6.261, 0.22, -13.623], [-2.866, 0.194, -13.67], [-9.661, 0.194, -13.667], [-2.89, 3.164, -13.666], [-9.636, 3.164, -13.661], [-14.619, 4.695, -11.865], [-1.026, 4.774, -11.819], [-11.504, 4.775, -11.818], [-8.024, 4.761, -11.842], [-4.501, 4.761, -11.842], [-14.62, 1.702, -11.693], [-7.845, 1.735, -11.532], [-4.688, 1.737, -11.53], [-11.132, 1.802, -11.584], [-1.404, 1.801, -11.582], [-0.248, 4.528, -9.343], [-12.28, 4.528, -9.343], [-8.268, 4.414, -9.356], [-4.26, 4.416, -9.355], [-14.616, 3.513, -9.591], [-6.263, 2.978, -9.33], [-2.188, 3.069, -9.226], [-10.342, 3.068, -9.228], [-8.323, 5.779, -7.275], [-4.204, 5.78, -7.274], [0.029, 5.902, -7.276], [-12.556, 5.901, -7.276], [-14.615, 1.651, -7.487], [-2.135, 1.424, -7.249], [-10.392, 1.424, -7.25], [-6.264, 1.428, -7.27], [-12.527, 4.429, -5.22], [-14.615, 3.055, -5.22], [-8.351, 4.429, -5.22], [-10.439, 3.055, -5.22], [-4.176, 4.429, -5.22], [-6.264, 3.055, -5.22], [-16.703, 4.429, -5.22], [-2.088, 3.055, -5.22], [-12.527, 5.803, -3.132], [-14.615, 1.476, -3.132], [-8.351, 5.803, -3.132], [-10.439, 1.476, -3.132], [-4.176, 5.803, -3.132], [-6.264, 1.476, -3.132], [-16.703, 5.803, -3.132], [-2.088, 1.476, -3.132], [-12.527, 4.429, -1.044], [-14.615, 3.055, -1.044], [-8.351, 4.429, -1.044], [-10.439, 3.055, -1.044], [-4.176, 4.429, -1.044], [-6.264, 3.055, -1.044], [-16.703, 4.429, -1.044], [-2.088, 3.055, -1.044], [-12.527, 5.803, 1.044], [-14.615, 1.476, 1.044], [-8.351, 5.803, 1.044], [-10.439, 1.476, 1.044], [-4.176, 5.803, 1.044], [-6.264, 1.476, 1.044], [-16.703, 5.803, 1.044], [-2.088, 1.476, 1.044], [-12.527, 4.429, 3.132], [-14.615, 3.055, 3.132], [-8.351, 4.429, 3.132], [-10.439, 3.055, 3.132], [-4.176, 4.429, 3.132], [-6.264, 3.055, 3.132], [-16.703, 4.429, 3.132], [-2.088, 3.055, 3.132], [-12.527, 5.803, 5.22], [-14.615, 1.476, 5.22], [-8.351, 5.803, 5.22], [-10.439, 1.476, 5.22], [-4.176, 5.803, 5.22], [-6.264, 1.476, 5.22], [-16.703, 5.803, 5.22], [-2.088, 1.476, 5.22], [-4.191, 4.46, 7.327], [0.03, 4.395, 7.263], [-8.316, 4.447, 7.329], [-12.52, 4.403, 7.282], [-2.09, 3.099, 7.281], [-6.252, 3.017, 7.372], [-14.587, 3.036, 7.3], [-10.417, 3.079, 7.301], [-4.16, 5.924, 9.382], [0.048, 5.787, 9.293], [-8.318, 5.901, 9.382], [-12.539, 5.734, 9.366], [-2.006, 1.45, 9.297], [-14.582, 1.42, 9.363], [-10.481, 1.415, 9.327], [-6.246, 1.617, 9.61], [-1.916, 3.08, 11.284], [-10.494, 3.023, 11.334], [-14.605, 2.982, 11.423], [-6.208, 3.562, 11.657], [0.126, 4.463, 11.391], [-3.87, 4.518, 11.407], [-12.573, 4.352, 11.459], [-8.574, 4.511, 11.435], [-15.952, 1.847, 13.583], [-2.601, 1.831, 13.662], [-9.592, 1.832, 13.694], [-6.11, 1.754, 13.772], [-12.793, 4.846, 13.899], [-16.328, 4.858, 13.878], [-9.295, 4.805, 13.907], [-12.832, 1.754, 13.941], [-3.12, 4.82, 13.864], [-6.175, 4.759, 13.929], [-1.164, 3.205, 15.736], [-14.524, 0.277, 15.712], [-1.194, 0.24, 15.759], [-11.133, 0.263, 15.741], [-14.502, 3.222, 15.717], [-11.162, 3.215, 15.73], [-7.805, 3.174, 15.778], [-4.466, 3.178, 15.786], [-7.802, 0.254, 15.827], [-4.479, 0.246, 15.837], [-2.806, 4.667, 16.633], [-6.142, 4.667, 16.622], [-16.189, 4.684, 16.579], [-9.481, 4.675, 16.596], [-12.831, 4.695, 16.575], [-12.831, 1.737, 16.595], [-16.194, 1.729, 16.588], [-9.489, 1.725, 16.62], [-2.819, 1.718, 16.642], [-6.144, 1.717, 16.675], [-12.838, 0.258, 17.453], [-12.837, 3.214, 17.457], [-16.182, 0.252, 17.459], [-2.807, 3.196, 17.51], [-16.171, 3.206, 17.458], [-2.81, 0.238, 17.514], [-9.485, 0.244, 17.489], [-9.49, 3.203, 17.484], [-6.142, 3.2, 17.518], [-6.144, 0.234, 17.527], [-1.133, 4.673, 18.429], [-4.474, 4.668, 18.464], [-7.817, 4.668, 18.447], [-14.507, 4.687, 18.393], [-11.164, 4.682, 18.406], [-14.502, 1.732, 18.423], [-11.17, 1.729, 18.429], [-1.126, 1.724, 18.438], [-4.475, 1.722, 18.472], [-7.829, 1.724, 18.458], [-12.838, 0.253, 19.296], [-9.504, 0.246, 19.311], [-6.151, 0.242, 19.336], [-2.794, 0.244, 19.327], [-16.164, 0.25, 19.302], [-12.839, 3.208, 19.294], [-9.505, 3.202, 19.31], [-6.151, 3.199, 19.336], [-2.794, 3.198, 19.328], [-16.163, 3.204, 19.3], [-12.834, 4.682, 20.207], [-9.496, 4.674, 20.218], [-6.148, 4.674, 20.238], [-2.801, 4.672, 20.232], [-16.165, 4.679, 20.213], [-12.834, 1.731, 20.21], [-9.5, 1.727, 20.22], [-6.15, 1.722, 20.239], [-2.798, 1.724, 20.234], [-16.163, 1.729, 20.216], [-11.175, 3.206, 21.114], [-7.827, 3.199, 21.123], [-4.47, 3.198, 21.13], [-1.122, 3.201, 21.125], [-14.497, 3.209, 21.116], [-11.165, 0.25, 21.114], [-7.834, 0.245, 21.124], [-4.464, 0.245, 21.133], [-1.128, 0.248, 21.123], [-14.5, 0.252, 21.117], [-12.834, 4.682, 22.013], [-9.501, 4.678, 22.01], [-6.15, 4.677, 22.015], [-2.794, 4.677, 22.019], [-16.163, 4.681, 22.017], [-12.837, 1.73, 22.011], [-9.504, 1.726, 22.01], [-6.15, 1.722, 22.015], [-2.792, 1.725, 22.018], [-16.161, 1.729, 22.015], [-12.836, 3.207, 22.926], [-9.503, 3.202, 22.915], [-6.148, 3.2, 22.912], [-2.794, 3.2, 22.921], [-16.16, 3.206, 22.93], [-12.835, 0.253, 22.926], [-9.503, 0.25, 22.916], [-6.148, 0.247, 22.916], [-2.793, 0.249, 22.923], [-16.162, 0.252, 22.931], [-11.172, 1.729, 23.813], [-7.828, 1.723, 23.798], [-4.47, 1.723, 23.802], [-1.124, 1.728, 23.819], [-14.498, 1.733, 23.825], [-11.167, 4.681, 23.818], [-7.83, 4.676, 23.798], [-4.465, 4.676, 23.802], [-1.129, 4.68, 23.824], [-14.499, 4.684, 23.832], [-12.832, 3.207, 24.73], [-9.494, 3.2, 24.703], [-6.148, 3.198, 24.686], [-2.802, 3.199, 24.708], [-16.165, 3.206, 24.733], [-12.833, 0.256, 24.729], [-9.496, 0.25, 24.703], [-6.148, 0.246, 24.691], [-2.8, 0.25, 24.708], [-16.164, 0.256, 24.732], [-12.837, 1.732, 25.645], [-9.502, 1.726, 25.611], [-6.148, 1.723, 25.591], [-2.794, 1.725, 25.616], [-16.161, 1.732, 25.648], [-12.835, 4.685, 25.642], [-9.502, 4.677, 25.61], [-6.149, 4.672, 25.593], [-2.795, 4.677, 25.615], [-16.161, 4.685, 25.644]]}}, {"contact_face": "(10-10)", "contact_strains_percent": [4.0, 3.1], "area_angstrom2": 98.6, "formula": "As24B90Ga53Sb29Ta54", "electron_barrier_eV": 0.01, "hole_barrier_eV": 0.4, "interface_energy_J_per_m2": 1.38, "k_mesh": [4, 4, 1], "largest_force_eV_per_angstrom": 0.146, "relaxation_settled": true, "thickest_mixed_layer_angstrom": 0.0, "contact_atoms": 144, "contact_atoms_over_3.6_angstrom_from_the_semiconductors": 106, "structure_from_the_learned_potential": {"lattice_angstrom": [[8.351, 5.905, 0.0], [-8.351, 5.905, 0.0], [-0.016, 0.053, 42.33]], "species": ["Ta", "Ta", "Ta", "Ta", "Ta", "Ta", "Ta", "Ta", "Ta", "B", "B", "B", "B", "B", "B", "B", "B", "B", "B", "B", "B", "B", "B", "B", "B", "B", "B", "Ta", "Ta", "Ta", "Ta", "Ta", "Ta", "Ta", "Ta", "Ta", "Ga", "Ga", "Ga", "Ga", "Sb", "Sb", "Sb", "Sb", "Sb", "As", "As", "As", "As", "Ga", "Ga", "Ga", "Ga", "Ga", "Ga", "Ga", "Ga", "Sb", "Sb", "Sb", "Sb", "As", "Ga", "As", "Ga", "As", "Ga", "As", "Ga", "Ga", "Sb", "Ga", "Sb", "Ga", "Sb", "Ga", "Sb", "As", "Ga", "As", "Ga", "As", "Ga", "As", "Ga", "Ga", "Sb", "Ga", "Sb", "Ga", "Sb", "Ga", "Sb", "As", "Ga", "As", "Ga", "As", "Ga", "As", "Ga", "Ga", "Sb", "Ga", "Sb", "Ga", "Sb", "Ga", "Sb", "As", "As", "As", "As", "Ga", "Ga", "Ga", "Ga", "Ga", "Ga", "Sb", "Ga", "Sb", "Ga", "Sb", "Sb", "Ga", "Ga", "Ga", "As", "As", "As", "As", "Ga", "Sb", "Sb", "Sb", "Sb", "Ga", "Ga", "Ga", "Ga", "Ga", "Ta", "Ta", "Ta", "Ta", "Ta", "Ta", "Ta", "Ta", "Ta", "B", "B", "B", "B", "B", "B", "B", "B", "B", "B", "B", "B", "B", "B", "B", "B", "B", "B", "Ta", "Ta", "Ta", "Ta", "Ta", "Ta", "Ta", "Ta", "Ta", "B", "B", "B", "B", "B", "B", "B", "B", "B", "B", "B", "B", "B", "B", "B", "B", "B", "B", "Ta", "Ta", "Ta", "Ta", "Ta", "Ta", "Ta", "Ta", "Ta", "B", "B", "B", "B", "B", "B", "B", "B", "B", "B", "B", "B", "B", "B", "B", "B", "B", "B", "Ta", "Ta", "Ta", "Ta", "Ta", "Ta", "Ta", "Ta", "Ta", "B", "B", "B", "B", "B", "B", "B", "B", "B", "B", "B", "B", "B", "B", "B", "B", "B", "B"], "cartesian_positions_angstrom": [[-7.522, 6.812, -16.215], [-4.742, 8.783, -16.211], [-0.107, 8.126, -16.21], [4.544, 7.472, -16.206], [-2.892, 6.164, -16.206], [-1.953, 10.752, -16.203], [-1.021, 3.538, -16.2], [2.695, 10.1, -16.199], [1.745, 5.501, -16.193], [1.281, 3.197, -15.312], [-0.577, 5.832, -15.308], [6.867, 7.145, -15.309], [0.369, 10.424, -15.308], [-3.336, 3.872, -15.304], [-5.204, 6.487, -15.305], [-2.43, 8.454, -15.3], [2.218, 7.791, -15.298], [4.07, 5.182, -15.29], [1.298, 9.114, -14.46], [-2.402, 2.555, -14.46], [-6.133, 7.794, -14.453], [-1.506, 7.147, -14.442], [3.139, 6.485, -14.395], [-3.352, 9.77, -14.396], [0.353, 4.515, -14.388], [-0.557, 11.73, -14.387], [-4.275, 5.179, -14.381], [2.668, 4.158, -13.678], [3.651, 8.771, -13.68], [-1.025, 9.436, -13.665], [0.782, 6.828, -13.66], [-1.964, 4.883, -13.655], [-6.6, 5.526, -13.654], [5.498, 6.16, -13.651], [-0.072, 2.192, -13.653], [-3.831, 7.488, -13.637], [0.322, 4.564, -12.007], [5.006, 3.941, -11.998], [-4.275, 5.166, -11.973], [-0.553, 11.626, -11.93], [1.355, 9.107, -11.929], [-2.354, 2.549, -11.874], [3.16, 6.336, -11.806], [-6.14, 7.812, -11.775], [-1.628, 7.257, -11.7], [4.286, 4.274, -9.448], [0.1, 4.409, -9.428], [-4.204, 4.638, -9.42], [-0.159, 10.591, -9.332], [-2.113, 3.237, -9.315], [2.148, 2.997, -9.318], [1.978, 9.304, -9.284], [-1.965, 8.875, -9.319], [4.19, 5.758, -7.365], [0.074, 5.787, -7.314], [-4.176, 5.846, -7.253], [-0.081, 11.774, -7.213], [2.115, 7.421, -7.419], [6.203, 7.435, -7.34], [-2.028, 7.313, -7.267], [-6.286, 7.348, -7.266], [-4.176, 4.429, -5.22], [2.088, 8.96, -5.22], [0.0, 10.334, -5.22], [-2.088, 8.96, -5.22], [0.0, 4.429, -5.22], [-2.088, 3.055, -5.22], [4.176, 4.429, -5.22], [2.088, 3.055, -5.22], [-4.176, 5.803, -3.132], [2.088, 7.381, -3.132], [0.0, 11.708, -3.132], [-2.088, 7.381, -3.132], [0.0, 5.803, -3.132], [6.264, 7.381, -3.132], [4.176, 5.803, -3.132], [-6.264, 7.381, -3.132], [-4.176, 4.429, -1.044], [2.088, 8.96, -1.044], [0.0, 10.334, -1.044], [-2.088, 8.96, -1.044], [0.0, 4.429, -1.044], [-2.088, 3.055, -1.044], [4.176, 4.429, -1.044], [2.088, 3.055, -1.044], [-4.176, 5.803, 1.044], [2.088, 7.381, 1.044], [0.0, 11.708, 1.044], [-2.088, 7.381, 1.044], [0.0, 5.803, 1.044], [6.264, 7.381, 1.044], [4.176, 5.803, 1.044], [-6.264, 7.381, 1.044], [-4.176, 4.429, 3.132], [2.088, 8.96, 3.132], [0.0, 10.334, 3.132], [-2.088, 8.96, 3.132], [0.0, 4.429, 3.132], [-2.088, 3.055, 3.132], [4.176, 4.429, 3.132], [2.088, 3.055, 3.132], [-4.176, 5.803, 5.22], [2.088, 7.381, 5.22], [0.0, 11.708, 5.22], [-2.088, 7.381, 5.22], [0.0, 5.803, 5.22], [6.264, 7.381, 5.22], [4.176, 5.803, 5.22], [-6.264, 7.381, 5.22], [-0.008, 4.402, 7.284], [4.16, 4.411, 7.287], [0.02, 10.331, 7.303], [-4.18, 4.453, 7.336], [2.101, 8.978, 7.28], [-2.098, 8.979, 7.292], [-2.099, 3.058, 7.301], [2.089, 3.001, 7.373], [-0.089, 5.842, 9.287], [4.157, 5.822, 9.323], [2.052, 7.33, 9.303], [0.078, 11.697, 9.384], [6.312, 7.291, 9.329], [-4.184, 5.789, 9.473], [-2.146, 7.426, 9.399], [-6.26, 7.436, 9.601], [2.138, 8.894, 11.34], [-2.136, 9.16, 11.343], [-1.954, 2.959, 11.364], [-0.146, 4.658, 11.422], [4.106, 4.604, 11.468], [0.086, 10.301, 11.471], [-4.065, 4.236, 11.486], [1.953, 3.302, 11.628], [-1.583, 1.422, 13.713], [2.202, 7.829, 13.795], [-5.278, 6.496, 13.83], [-2.356, 8.477, 13.892], [-0.529, 5.613, 13.9], [4.004, 5.176, 13.99], [-3.39, 4.019, 14.012], [0.305, 10.513, 14.018], [1.29, 3.308, 14.056], [4.516, 7.539, 15.643], [-2.873, 6.213, 15.656], [6.362, 4.942, 15.657], [-0.084, 8.15, 15.658], [0.757, 0.972, 15.666], [1.736, 5.582, 15.666], [2.648, 10.127, 15.682], [-1.055, 3.582, 15.685], [3.64, 2.929, 15.689], [1.287, 3.257, 16.367], [0.333, 10.475, 16.392], [4.06, 5.239, 16.394], [-0.574, 5.885, 16.396], [-3.373, 3.919, 16.405], [-5.229, 6.54, 16.404], [-1.524, 1.296, 16.453], [2.205, 7.851, 16.462], [-2.42, 8.516, 16.467], [2.198, 1.943, 17.294], [-4.298, 5.236, 17.297], [0.353, 4.57, 17.304], [3.132, 6.543, 17.312], [7.756, 5.885, 17.314], [4.998, 3.927, 17.314], [-1.5, 7.196, 17.313], [1.265, 9.159, 17.317], [-2.449, 2.602, 17.314], [-1.036, 9.497, 18.202], [-6.621, 5.553, 18.199], [2.676, 4.244, 18.2], [-3.82, 7.526, 18.21], [5.445, 6.216, 18.213], [-0.115, 2.277, 18.212], [-1.972, 4.902, 18.212], [3.597, 8.838, 18.215], [0.815, 6.869, 18.223], [4.988, 3.92, 19.096], [2.201, 1.947, 19.082], [7.766, 5.883, 19.096], [3.131, 6.539, 19.098], [0.35, 4.57, 19.088], [-2.442, 2.606, 19.097], [1.271, 9.166, 19.1], [-1.505, 7.195, 19.096], [-4.297, 5.231, 19.086], [4.055, 5.228, 19.974], [1.279, 3.261, 19.967], [-1.511, 1.293, 19.971], [2.203, 7.853, 19.976], [-0.582, 5.882, 19.972], [-3.366, 3.92, 19.971], [0.345, 10.478, 19.975], [-2.434, 8.512, 19.97], [-5.225, 6.54, 19.965], [1.74, 5.556, 20.851], [-1.041, 3.59, 20.848], [4.523, 7.526, 20.853], [-0.115, 8.182, 20.854], [-2.901, 6.215, 20.848], [-5.683, 4.247, 20.849], [6.379, 4.902, 20.852], [3.596, 2.932, 20.847], [0.814, 0.966, 20.847], [4.056, 5.228, 21.734], [1.276, 3.26, 21.729], [-1.51, 1.291, 21.732], [2.202, 7.852, 21.735], [-0.582, 5.883, 21.731], [-3.366, 3.917, 21.731], [0.346, 10.477, 21.734], [-2.438, 8.51, 21.732], [-5.222, 6.541, 21.727], [3.128, 6.54, 22.608], [0.346, 4.572, 22.602], [-2.436, 2.605, 22.604], [1.275, 9.165, 22.607], [-1.512, 7.197, 22.604], [-4.293, 5.229, 22.602], [7.77, 5.884, 22.604], [4.984, 3.917, 22.606], [2.202, 1.948, 22.601], [0.81, 6.868, 23.483], [-1.971, 4.902, 23.48], [3.599, 8.838, 23.483], [-1.045, 9.492, 23.483], [-3.829, 7.527, 23.48], [-6.608, 5.558, 23.479], [5.45, 6.214, 23.484], [2.668, 4.245, 23.483], [-0.113, 2.277, 23.478], [3.126, 6.538, 24.369], [0.345, 4.572, 24.362], [-2.434, 2.605, 24.366], [1.278, 9.165, 24.368], [-1.516, 7.196, 24.364], [-4.293, 5.228, 24.36], [7.768, 5.882, 24.362], [4.985, 3.92, 24.367], [2.202, 1.946, 24.362], [2.202, 7.849, 25.247], [-0.586, 5.883, 25.241], [-3.363, 3.92, 25.241], [0.348, 10.478, 25.241], [-2.444, 8.512, 25.242], [-5.221, 6.538, 25.239], [-1.506, 1.29, 25.24], [4.055, 5.231, 25.251], [1.27, 3.26, 25.237]]}, "structure_relaxed_in_r2scan": {"lattice_angstrom": [[8.351, 5.905, 0.0], [-8.351, 5.905, 0.0], [-0.315, 0.37, 42.357]], "species": ["Ta", "Ta", "Ta", "Ta", "Ta", "Ta", "Ta", "Ta", "Ta", "B", "B", "B", "B", "B", "B", "B", "B", "B", "B", "B", "B", "B", "B", "B", "B", "B", "B", "Ta", "Ta", "Ta", "Ta", "Ta", "Ta", "Ta", "Ta", "Ta", "Ga", "Ga", "Ga", "Ga", "Sb", "Sb", "Sb", "Sb", "Sb", "As", "As", "As", "As", "Ga", "Ga", "Ga", "Ga", "Ga", "Ga", "Ga", "Ga", "Sb", "Sb", "Sb", "Sb", "As", "Ga", "As", "Ga", "As", "Ga", "As", "Ga", "Ga", "Sb", "Ga", "Sb", "Ga", "Sb", "Ga", "Sb", "As", "Ga", "As", "Ga", "As", "Ga", "As", "Ga", "Ga", "Sb", "Ga", "Sb", "Ga", "Sb", "Ga", "Sb", "As", "Ga", "As", "Ga", "As", "Ga", "As", "Ga", "Ga", "Sb", "Ga", "Sb", "Ga", "Sb", "Ga", "Sb", "As", "As", "As", "As", "Ga", "Ga", "Ga", "Ga", "Ga", "Ga", "Sb", "Ga", "Sb", "Ga", "Sb", "Sb", "Ga", "Ga", "Ga", "As", "As", "As", "As", "Ga", "Sb", "Sb", "Sb", "Sb", "Ga", "Ga", "Ga", "Ga", "Ga", "Ta", "Ta", "Ta", "Ta", "Ta", "Ta", "Ta", "Ta", "Ta", "B", "B", "B", "B", "B", "B", "B", "B", "B", "B", "B", "B", "B", "B", "B", "B", "B", "B", "Ta", "Ta", "Ta", "Ta", "Ta", "Ta", "Ta", "Ta", "Ta", "B", "B", "B", "B", "B", "B", "B", "B", "B", "B", "B", "B", "B", "B", "B", "B", "B", "B", "Ta", "Ta", "Ta", "Ta", "Ta", "Ta", "Ta", "Ta", "Ta", "B", "B", "B", "B", "B", "B", "B", "B", "B", "B", "B", "B", "B", "B", "B", "B", "B", "B", "Ta", "Ta", "Ta", "Ta", "Ta", "Ta", "Ta", "Ta", "Ta", "B", "B", "B", "B", "B", "B", "B", "B", "B", "B", "B", "B", "B", "B", "B", "B", "B", "B"], "cartesian_positions_angstrom": [[-7.198, 6.39, -16.282], [-4.402, 8.38, -16.269], [0.221, 7.732, -16.274], [4.86, 7.077, -16.289], [-2.563, 5.749, -16.263], [-1.638, 10.356, -16.246], [-0.679, 3.136, -16.287], [3.032, 9.703, -16.279], [2.086, 5.102, -16.282], [1.616, 2.787, -15.38], [-0.23, 5.416, -15.373], [7.205, 6.733, -15.368], [0.712, 10.034, -15.355], [-3.023, 3.461, -15.366], [-4.877, 6.06, -15.356], [-2.097, 8.046, -15.336], [2.564, 7.406, -15.364], [4.406, 4.777, -15.345], [1.635, 8.723, -14.528], [-2.071, 2.153, -14.527], [-5.797, 7.38, -14.512], [-1.164, 6.72, -14.448], [3.478, 6.095, -14.472], [-3.025, 9.376, -14.449], [0.703, 4.096, -14.459], [-0.232, 11.32, -14.458], [-3.94, 4.762, -14.462], [2.987, 3.766, -13.728], [3.97, 8.364, -13.699], [-0.69, 9.006, -13.674], [1.154, 6.386, -13.752], [-1.611, 4.418, -13.732], [-6.255, 5.132, -13.683], [5.803, 5.817, -13.692], [0.259, 1.789, -13.72], [-3.506, 7.081, -13.648], [-0.097, 5.341, -11.545], [5.252, 3.769, -12.074], [-3.822, 4.867, -12.043], [-0.302, 11.282, -11.995], [1.581, 8.617, -11.955], [-1.935, 2.237, -11.866], [3.325, 5.913, -11.773], [-5.958, 7.599, -11.8], [-1.841, 7.517, -11.34], [4.167, 4.409, -9.291], [0.069, 4.331, -9.327], [-4.142, 4.471, -9.499], [-0.071, 10.592, -9.425], [-2.101, 3.056, -9.314], [2.184, 2.937, -9.361], [2.004, 9.191, -9.369], [-2.059, 9.113, -9.212], [4.115, 5.802, -7.285], [0.043, 5.789, -7.303], [-4.143, 5.788, -7.335], [-0.029, 11.767, -7.252], [2.068, 7.442, -7.387], [6.21, 7.359, -7.281], [-2.048, 7.347, -7.287], [-6.244, 7.327, -7.268], [-4.176, 4.429, -5.22], [2.088, 8.96, -5.22], [0.0, 10.334, -5.22], [-2.088, 8.96, -5.22], [0.0, 4.429, -5.22], [-2.088, 3.055, -5.22], [4.176, 4.429, -5.22], [2.088, 3.055, -5.22], [-4.176, 5.803, -3.132], [2.088, 7.381, -3.132], [0.0, 11.708, -3.132], [-2.088, 7.381, -3.132], [0.0, 5.803, -3.132], [6.264, 7.381, -3.132], [4.176, 5.803, -3.132], [-6.264, 7.381, -3.132], [-4.176, 4.429, -1.044], [2.088, 8.96, -1.044], [0.0, 10.334, -1.044], [-2.088, 8.96, -1.044], [0.0, 4.429, -1.044], [-2.088, 3.055, -1.044], [4.176, 4.429, -1.044], [2.088, 3.055, -1.044], [-4.176, 5.803, 1.044], [2.088, 7.381, 1.044], [0.0, 11.708, 1.044], [-2.088, 7.381, 1.044], [0.0, 5.803, 1.044], [6.264, 7.381, 1.044], [4.176, 5.803, 1.044], [-6.264, 7.381, 1.044], [-4.176, 4.429, 3.132], [2.088, 8.96, 3.132], [0.0, 10.334, 3.132], [-2.088, 8.96, 3.132], [0.0, 4.429, 3.132], [-2.088, 3.055, 3.132], [4.176, 4.429, 3.132], [2.088, 3.055, 3.132], [-4.176, 5.803, 5.22], [2.088, 7.381, 5.22], [0.0, 11.708, 5.22], [-2.088, 7.381, 5.22], [0.0, 5.803, 5.22], [6.264, 7.381, 5.22], [4.176, 5.803, 5.22], [-6.264, 7.381, 5.22], [-0.012, 4.409, 7.275], [4.153, 4.421, 7.286], [0.018, 10.33, 7.307], [-4.179, 4.466, 7.334], [2.106, 8.992, 7.272], [-2.109, 8.992, 7.288], [-2.103, 3.062, 7.3], [2.084, 3.008, 7.37], [-0.086, 5.887, 9.253], [4.165, 5.811, 9.346], [2.072, 7.329, 9.276], [0.088, 11.686, 9.404], [6.315, 7.276, 9.309], [-4.211, 5.812, 9.475], [-2.162, 7.432, 9.376], [-6.28, 7.461, 9.591], [2.155, 8.879, 11.317], [-2.142, 9.138, 11.338], [-1.97, 3.024, 11.279], [-0.16, 4.692, 11.366], [4.097, 4.562, 11.478], [0.095, 10.259, 11.493], [-4.08, 4.254, 11.446], [1.909, 3.286, 11.632], [-1.611, 1.51, 13.601], [2.189, 7.75, 13.769], [-5.378, 6.485, 13.744], [-2.316, 8.353, 13.856], [-0.514, 5.477, 13.845], [4.069, 5.132, 13.97], [-3.37, 4.01, 13.966], [0.323, 10.52, 14.019], [1.379, 3.164, 14.02], [4.56, 7.446, 15.596], [-2.839, 6.136, 15.623], [6.398, 4.837, 15.642], [-0.054, 8.074, 15.641], [0.777, 0.886, 15.652], [1.762, 5.49, 15.62], [2.686, 10.034, 15.641], [-1.016, 3.478, 15.658], [3.679, 2.834, 15.658], [1.311, 3.179, 16.376], [0.38, 10.375, 16.4], [4.079, 5.142, 16.388], [-0.544, 5.792, 16.381], [-3.322, 3.828, 16.386], [-5.19, 6.448, 16.389], [-1.495, 1.187, 16.422], [2.247, 7.762, 16.426], [-2.374, 8.44, 16.454], [2.233, 1.85, 17.269], [-4.259, 5.141, 17.266], [0.381, 4.477, 17.277], [3.176, 6.45, 17.279], [7.798, 5.783, 17.298], [5.028, 3.837, 17.295], [-1.462, 7.106, 17.288], [1.306, 9.071, 17.293], [-2.415, 2.51, 17.289], [-0.997, 9.418, 18.208], [-6.579, 5.451, 18.199], [2.694, 4.171, 18.2], [-3.784, 7.446, 18.21], [5.471, 6.106, 18.206], [-0.086, 2.179, 18.215], [-1.943, 4.813, 18.199], [3.647, 8.741, 18.195], [0.844, 6.778, 18.205], [5.023, 3.832, 19.078], [2.238, 1.858, 19.062], [7.802, 5.787, 19.079], [3.167, 6.45, 19.071], [0.388, 4.483, 19.069], [-2.408, 2.512, 19.074], [1.307, 9.072, 19.078], [-1.466, 7.105, 19.075], [-4.262, 5.141, 19.064], [4.087, 5.139, 19.954], [1.309, 3.17, 19.947], [-1.476, 1.198, 19.95], [2.239, 7.76, 19.95], [-0.547, 5.793, 19.952], [-3.33, 3.828, 19.949], [0.388, 10.387, 19.956], [-2.397, 8.422, 19.953], [-5.186, 6.45, 19.944], [1.77, 5.463, 20.842], [-1.015, 3.499, 20.839], [4.557, 7.438, 20.845], [-0.085, 8.089, 20.846], [-2.863, 6.116, 20.835], [-5.646, 4.16, 20.838], [6.417, 4.817, 20.841], [3.622, 2.839, 20.838], [0.843, 0.875, 20.842], [4.094, 5.137, 21.698], [1.31, 3.166, 21.696], [-1.474, 1.202, 21.697], [2.239, 7.761, 21.696], [-0.547, 5.796, 21.698], [-3.33, 3.827, 21.696], [0.382, 10.387, 21.698], [-2.406, 8.419, 21.699], [-5.181, 6.454, 21.692], [3.168, 6.452, 22.587], [0.383, 4.48, 22.584], [-2.402, 2.511, 22.588], [1.309, 9.074, 22.588], [-1.476, 7.107, 22.59], [-4.256, 5.138, 22.585], [7.805, 5.792, 22.59], [5.019, 3.823, 22.591], [2.241, 1.855, 22.586], [0.851, 6.787, 23.446], [-1.939, 4.82, 23.446], [3.617, 8.739, 23.44], [-1.019, 9.405, 23.443], [-3.797, 7.439, 23.441], [-6.579, 5.465, 23.439], [5.494, 6.112, 23.444], [2.708, 4.158, 23.444], [-0.078, 2.182, 23.433], [3.165, 6.45, 24.332], [0.387, 4.483, 24.325], [-2.396, 2.513, 24.331], [1.307, 9.078, 24.335], [-1.478, 7.107, 24.337], [-4.255, 5.138, 24.327], [7.802, 5.79, 24.333], [5.024, 3.825, 24.34], [2.239, 1.852, 24.332], [2.241, 7.768, 25.212], [-0.55, 5.792, 25.206], [-3.333, 3.826, 25.206], [0.379, 10.388, 25.211], [-2.402, 8.417, 25.222], [-5.186, 6.449, 25.21], [-1.467, 1.193, 25.207], [4.101, 5.141, 25.219], [1.306, 3.171, 25.198]]}}], "notes_on_the_results": {"notes": ["at electron barriers under 0.19 eV the Fermi level is inside r²SCAN's own conduction band, whose electrons may hold the barrier up", "the search could add or remove atoms at the chemical potentials given, as if from a reservoir, and the interface energy includes what that gained; had the two crystals been their only source, with pure elements left over or the alloy's proportions shifted, the same cells would give 2.15 J/m², or less if those elements reacted in turn"]}, "run_times": ["structure search with the learned potential PET-MAD, 6 runs (124 to 268 atoms): 409 to 1,271 s each on 16 vCPUs (AMD EPYC, Intel Xeon).", "r²SCAN relaxation in our DFT code, 2 runs (250 to 268 atoms): 2,048 to 4,277 s each on 60 vCPUs (Intel Xeon).", "r²SCAN single point in our DFT code (268 atoms): 1,479 s on 60 vCPUs (Intel Xeon).", "r²SCAN single point in our DFT code (250 atoms): 780 s on 60 vCPUs (Intel Xeon)."]}